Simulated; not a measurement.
{"material": "amorphous SiO₂/largely crystalline HfO₂ with an oxide layer of 50% Li and 50% Sr", "family": "dipole layers between amorphous silica and largely crystalline hafnia", "design": {"dopant": "Sr", "codopant": "Li", "share": 50}, "added_cations_1e14_per_cm2": {"Li": 3.63, "Sr": 3.63}, "method": "Learned potentials made this structure. NEP89 quenched the two films, and PET-MAD relaxed them, and then, with every mass set to 25 u, melted the middle of the stack at 5000 K, held it at 3200 K for 4.5 ps, cooled it to 1400 K in 9 ps and then to 100 K, and relaxed it. r²SCAN at 500 eV (PAW, Γ point, dipole correction) then relaxed it for up to 12 steps, towards 0.12 eV/Å. Atoms tagged 0 stayed where the potentials put them, and those tagged 2 moved as one body. The undoped stacks' and crystalline oxides' values were calculated beforehand in the DFT code, with the same PAW files. A threshold shift is the vacuum step of a blank, which is the same stack with a layer of HfO₂, less this stack's.", "check_against_measurements": "This method missed its check: for six elements, differences between mean shifts were 0.32 V off, where 0.25 was allowed and predicting no change gives 0.44. That supports a large change's direction, and not its size. The other quantities are unchecked. No measured shift was compared for Li. Measured with Sr alone, in other stacks: the most negative of five caps of unknown dose (Kirsch et al., Applied Physics Letters, 2008), whose shifts were 0.25 to 0.6 V in size (Sivasubramani et al., VLSI Symposium 2007).", "limits": "There is no silicon channel, gate metal or fixed charge, and the layer was put at the interface by hand. The potentials have no explicit long-range electrostatics. PET-MAD's energies favour large dipoles more than r²SCAN's do, so it probably exaggerates differences between layers. The slab's free faces can set its gap. The melt's height is fixed by an assumed volume for each oxide, which the added thickness mostly repeats.", "note": "This is one small glass. Its step scatters from glass to glass by 0.6 to 1.2 V, depending on the layer, so only the mean of many is a prediction. A state's shares are as the DFT code divides it among the atoms, and another division would give other shares.", "zero_of_the_shifts": "The blank only adds HfO₂ to HfO₂, which should shift nothing, yet its vacuum step lies 0.26 ± 0.05 V from that of the stack with no layer, for an unknown cause. So the zero of these shifts is unsure by about that much, and those from the blank were mostly more negative than the measured ones.", "threshold_shift_of_all_cells_V": {"mean": -0.884, "standard_error": 0.082, "cells": 128, "mean_from_the_stack_with_no_layer": -0.619}, "r2SCAN": {"vacuum_step_hafnia_less_silica_eV": -1.684, "slab_gap_eV": 3.246, "highest_filled_state_shares": {"Si": 0.05, "O": 0.92, "Hf": 0.0, "Li": 0.02, "Sr": 0.0}, "lowest_empty_state_shares": {"Si": 0.0, "O": 0.44, "Hf": 0.55, "Li": 0.0, "Sr": 0.0}, "threshold_shift_V": 0.144, "largest_force_left_eV_per_angstrom": 0.092, "dopants": {"Li": {"effective_coordination_number": 3.24, "oxygen_bond_angstrom": 1.924, "share_of_its_oxygens_on_Si": 0.79, "share_of_its_oxygens_on_Hf": 0.36}, "Sr": {"effective_coordination_number": 5.21, "oxygen_bond_angstrom": 2.569, "share_of_its_oxygens_on_Si": 0.75, "share_of_its_oxygens_on_Hf": 0.6}}, "Si_O_Si_bridges": 39, "oxygens_on_one_Si": 19, "O_O_bonds": 0}, "structure_from_the_learned_potentials": {"cell_angstrom": [10.5, 10.5, 29.0], "elements": "Si O Si O O O O Si Si Si O Si Si O O O O O Si O O O Si Si O O Si O O Si Si O Si O O O O O Si O O Si O O O O O Si Si O O O O Si Si O O O O O O Si Si O O O O Si O Si O O O Hf Hf O Hf Hf O Hf Hf O O O O O O O O O Hf Hf Hf O O O O O O O Hf Hf Hf Hf O O O O Hf O O O Hf O O Hf O O O O O Hf O O O O O Hf O O O O Hf O Hf Hf Hf Hf O O O O O Hf O Li Sr O O Li Sr Li Sr O Li O O Sr", "tags": "11111001000011011001110101010110000100111000010100101100000111001011101122211121121121111122211112121112121211111212221211212212111211111211122111111111111111", "positions_angstrom": [[6.634, 6.677, 10.01], [0.465, 10.368, 12.509], [2.799, 3.361, 10.496], [4.084, 7.636, 13.095], [7.134, 0.192, 9.94], [4.228, 0.771, 6.212], [3.615, 0.023, 8.566], [0.894, 6.938, 10.161], [8.544, 1.323, 6.328], [1.654, 8.799, 6.832], [7.317, 7.693, 6.309], [6.32, 3.353, 6.364], [9.269, 3.496, 13.771], [6.495, 3.015, 10.594], [10.498, 6.438, 8.753], [7.12, 5.547, 11.06], [0.48, 5.85, 11.249], [3.289, 8.769, 6.663], [4.272, 9.977, 7.182], [7.208, 8.085, 10.612], [1.786, 0.346, 10.339], [1.803, 9.808, 17.716], [1.027, 1.058, 6.043], [5.493, 3.21, 9.295], [3.034, 5.487, 8.229], [4.078, 2.462, 9.895], [7.544, 6.204, 6.952], [0.392, 8.414, 10.753], [8.376, 9.32, 8.192], [7.22, 2.766, 15.962], [7.8, 4.052, 10.916], [3.107, 3.1, 7.338], [0.102, 6.146, 7.173], [7.594, 2.522, 5.779], [7.888, 10.376, 5.912], [8.282, 2.589, 14.741], [9.104, 5.886, 6.645], [1.35, 9.315, 8.374], [3.598, 7.114, 14.548], [9.767, 0.186, 10.106], [2.54, 7.068, 10.037], [2.081, 4.222, 7.873], [1.308, 1.248, 7.649], [0.946, 4.78, 6.866], [2.177, 1.953, 5.265], [8.887, 3.864, 9.835], [8.712, 1.345, 7.972], [6.756, 9.58, 11.125], [7.343, 9.203, 6.912], [6.665, 4.953, 6.371], [9.813, 4.861, 14.432], [1.139, 9.95, 5.785], [7.626, 10.018, 12.389], [3.811, 5.838, 9.63], [8.544, 0.18, 9.096], [5.803, 9.532, 7.304], [6.145, 2.661, 7.842], [0.892, 7.412, 6.524], [7.179, 6.339, 8.53], [0.051, 2.591, 13.44], [1.629, 3.594, 9.319], [0.462, 10.026, 10.958], [2.012, 0.276, 8.76], [4.918, 3.121, 5.527], [3.355, 4.835, 10.909], [10.025, 1.533, 5.683], [3.54, 0.848, 12.509], [9.012, 8.685, 16.481], [5.114, 4.738, 9.13], [3.613, 2.255, 6.038], [4.999, 6.955, 9.998], [7.22, 1.4, 16.805], [1.971, 9.684, 21.886], [8.977, 8.012, 23.016], [0.238, 5.576, 21.408], [1.914, 1.61, 18.925], [9.019, 2.623, 20.743], [1.889, 8.878, 15.888], [8.986, 4.586, 21.914], [1.769, 1.461, 13.281], [5.563, 8.1, 19.228], [7.227, 6.767, 23.144], [10.396, 8.735, 15.606], [7.288, 1.249, 20.635], [5.475, 1.62, 22.591], [0.218, 6.428, 19.456], [5.566, 9.792, 17.98], [2.686, 2.855, 14.442], [2.3, 10.306, 14.546], [5.494, 1.668, 18.955], [3.718, 0.285, 22.423], [7.219, 0.284, 22.435], [5.474, 8.021, 23.01], [3.68, 8.983, 19.451], [3.725, 3.659, 20.372], [9.057, 7.275, 17.366], [0.235, 9.076, 19.657], [3.729, 9.207, 23.726], [7.368, 9.04, 19.55], [8.977, 1.616, 22.606], [0.258, 0.429, 18.744], [4.163, 9.771, 13.546], [3.794, 0.48, 18.555], [3.737, 5.579, 21.406], [3.524, 6.293, 19.42], [1.976, 1.62, 22.588], [7.386, 6.362, 19.495], [1.966, 7.113, 21.21], [6.653, 4.953, 18.185], [3.735, 1.137, 20.616], [9.083, 1.672, 18.847], [3.703, 1.332, 16.806], [1.985, 2.666, 20.773], [5.488, 4.593, 21.903], [7.814, 8.808, 15.477], [0.216, 0.282, 22.433], [5.468, 7.112, 21.204], [3.727, 6.765, 23.147], [1.992, 2.81, 11.725], [0.223, 9.202, 23.735], [3.922, 8.452, 15.484], [7.206, 0.538, 18.585], [7.216, 9.205, 23.735], [4.929, 4.202, 17.678], [1.986, 4.59, 21.905], [0.228, 6.761, 23.153], [7.129, 3.813, 19.985], [7.242, 5.577, 21.406], [0.231, 3.671, 20.317], [7.776, 4.063, 16.855], [5.775, 3.037, 15.268], [5.476, 9.685, 21.874], [3.839, 3.062, 16.006], [9.108, 9.804, 17.72], [3.648, 5.824, 17.374], [9.074, 7.876, 19.314], [5.424, 2.63, 20.777], [1.973, 8.016, 23.015], [2.049, 7.186, 17.36], [5.59, 6.741, 17.74], [0.174, 1.157, 20.664], [8.98, 7.109, 21.208], [8.971, 9.68, 21.889], [1.937, 7.883, 19.272], [4.127, 5.792, 15.298], [6.152, 9.644, 15.897], [9.179, 8.576, 13.333], [5.572, 0.074, 14.427], [1.945, 7.111, 14.596], [10.497, 4.431, 10.075], [6.484, 1.719, 12.997], [4.041, 0.554, 10.72], [0.104, 5.356, 16.756], [2.428, 4.337, 16.912], [4.031, 7.97, 11.204], [8.227, 3.634, 12.471], [5.157, 9.639, 11.47], [1.548, 4.921, 13.16]]}, "structure_after_r2SCAN": {"cell_angstrom": [10.5, 10.5, 29.0], "elements": "Si O Si O O O O Si Si Si O Si Si O O O O O Si O O O Si Si O O Si O O Si Si O Si O O O O O Si O O Si O O O O O Si Si O O O O Si Si O O O O O O Si Si O O O O Si O Si O O O Hf Hf O Hf Hf O Hf Hf O O O O O O O O O Hf Hf Hf O O O O O O O Hf Hf Hf Hf O O O O Hf O O O Hf O O Hf O O O O O Hf O O O O O Hf O O O O Hf O Hf Hf Hf Hf O O O O O Hf O Li Sr O O Li Sr Li Sr O Li O O Sr", "tags": "11111001000011011001110101010110000100111000010100101100000111001011101122211121121121111122211112121112121211111212221211212212111211111211122111111111111111", "positions_angstrom": [[6.628, 6.672, 10.004], [0.445, 10.349, 12.503], [2.786, 3.357, 10.488], [4.037, 7.626, 13.085], [7.124, 0.187, 9.93], [4.228, 0.771, 6.212], [3.615, 0.023, 8.566], [0.89, 6.929, 10.156], [8.544, 1.323, 6.328], [1.654, 8.799, 6.832], [7.317, 7.693, 6.309], [6.32, 3.353, 6.364], [9.237, 3.489, 13.758], [6.478, 3.01, 10.593], [10.498, 6.438, 8.753], [7.11, 5.541, 11.054], [0.47, 5.835, 11.236], [3.289, 8.769, 6.663], [4.272, 9.977, 7.182], [7.196, 8.081, 10.614], [1.78, 0.345, 10.34], [1.733, 9.821, 17.709], [1.027, 1.058, 6.043], [5.483, 3.202, 9.29], [3.034, 5.487, 8.229], [4.063, 2.459, 9.891], [7.544, 6.204, 6.952], [0.391, 8.407, 10.746], [8.376, 9.32, 8.192], [7.166, 2.781, 15.942], [7.784, 4.044, 10.904], [3.107, 3.1, 7.338], [0.102, 6.146, 7.173], [7.594, 2.522, 5.779], [7.888, 10.376, 5.912], [8.243, 2.595, 14.737], [9.104, 5.886, 6.645], [1.35, 9.315, 8.374], [3.548, 7.119, 14.538], [9.759, 0.183, 10.112], [2.536, 7.058, 10.038], [2.081, 4.222, 7.873], [1.308, 1.248, 7.649], [0.946, 4.78, 6.866], [2.177, 1.953, 5.265], [8.865, 3.848, 9.82], [8.712, 1.345, 7.972], [6.748, 9.578, 11.114], [7.343, 9.203, 6.912], [6.665, 4.953, 6.371], [9.788, 4.853, 14.413], [1.139, 9.95, 5.785], [7.612, 10.028, 12.377], [3.807, 5.83, 9.632], [8.544, 0.18, 9.096], [5.803, 9.532, 7.304], [6.145, 2.661, 7.842], [0.892, 7.412, 6.524], [7.179, 6.339, 8.53], [0.01, 2.565, 13.44], [1.622, 3.594, 9.315], [0.456, 10.017, 10.948], [2.012, 0.276, 8.76], [4.918, 3.121, 5.527], [3.348, 4.826, 10.91], [10.025, 1.533, 5.683], [3.512, 0.838, 12.487], [8.946, 8.702, 16.466], [5.108, 4.732, 9.136], [3.613, 2.255, 6.038], [4.993, 6.948, 9.993], [7.15, 1.42, 16.797], [1.876, 9.707, 21.876], [8.882, 8.036, 23.006], [0.143, 5.599, 21.398], [1.821, 1.628, 18.922], [8.927, 2.64, 20.742], [1.837, 8.901, 15.872], [8.892, 4.61, 21.903], [1.739, 1.453, 13.26], [5.486, 8.125, 19.217], [7.133, 6.791, 23.134], [10.348, 8.722, 15.617], [7.187, 1.274, 20.634], [5.38, 1.644, 22.58], [0.128, 6.446, 19.447], [5.48, 9.812, 17.973], [2.645, 2.849, 14.427], [2.249, 10.318, 14.538], [5.405, 1.691, 18.945], [3.623, 0.308, 22.413], [7.124, 0.308, 22.424], [5.38, 8.044, 22.999], [3.597, 8.996, 19.453], [3.63, 3.678, 20.374], [8.961, 7.296, 17.358], [0.15, 9.099, 19.658], [3.635, 9.23, 23.716], [7.287, 9.074, 19.555], [8.883, 1.64, 22.596], [0.172, 0.441, 18.733], [4.13, 9.767, 13.528], [3.707, 0.5, 18.544], [3.643, 5.603, 21.396], [3.424, 6.301, 19.413], [1.882, 1.644, 22.578], [7.299, 6.392, 19.49], [1.871, 7.137, 21.199], [6.584, 4.978, 18.165], [3.643, 1.159, 20.607], [8.988, 1.673, 18.862], [3.623, 1.357, 16.802], [1.891, 2.684, 20.766], [5.393, 4.616, 21.893], [7.76, 8.83, 15.446], [0.122, 0.306, 22.423], [5.373, 7.136, 21.194], [3.632, 6.789, 23.137], [1.976, 2.809, 11.719], [0.128, 9.226, 23.724], [3.86, 8.458, 15.473], [7.114, 0.569, 18.578], [7.122, 9.229, 23.724], [4.87, 4.218, 17.666], [1.892, 4.614, 21.894], [0.133, 6.785, 23.143], [7.031, 3.841, 19.972], [7.148, 5.6, 21.396], [0.136, 3.687, 20.325], [7.7, 4.078, 16.845], [5.722, 3.044, 15.248], [5.382, 9.709, 21.864], [3.784, 3.078, 15.986], [9.03, 9.821, 17.698], [3.574, 5.831, 17.368], [8.987, 7.896, 19.308], [5.327, 2.649, 20.765], [1.879, 8.039, 23.004], [1.987, 7.201, 17.353], [5.502, 6.761, 17.742], [0.084, 1.174, 20.653], [8.886, 7.133, 21.198], [8.876, 9.703, 21.878], [1.853, 7.901, 19.262], [4.068, 5.798, 15.302], [6.106, 9.673, 15.883], [9.152, 8.595, 13.323], [5.531, 0.079, 14.4], [1.893, 7.115, 14.594], [10.472, 4.433, 10.044], [6.462, 1.713, 12.961], [4.031, 0.54, 10.698], [0.076, 5.442, 16.668], [2.365, 4.346, 16.892], [4.017, 7.969, 11.193], [8.205, 3.63, 12.462], [5.152, 9.631, 11.475], [1.532, 4.907, 13.142]]}, "run_times": ["melt and quench of 2 cells with the learned potential PET-MAD, 64 runs (158 atoms): 2,682 to 5,552 s each on 4 vCPUs (AMD EPYC, Intel Xeon).", "r²SCAN relaxation, 128 runs (158 atoms): 75 to 1,528 s each on 16 vCPUs (AMD EPYC, Intel Xeon).", "HSE06 single point, 4 runs (158 atoms): 374 to 922 s each on 16 vCPUs (AMD EPYC, Intel Xeon)."]}